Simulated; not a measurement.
{"formula": "AlTi4N3", "space_group": "P6_3/mmc", "property": "the elastic constants, and the bulk, shear and Young's moduli, in a hybrid", "method": {"name": "small strains in a hybrid, starting from the crystal as relaxed in B3LYP", "program": "dft", "run_in": "B3LYP", "as_run": ["The DFT code strained the relaxed crystal in B3LYP. Its stresses are corrected for a coarse k-mesh by runs of r²SCAN. r²SCAN has next to no gap there, so that correction is rough. With unscreened exchange a metal's shear constants may be further off."], "in_general": "The crystal is strained slightly along each independent direction, in the hybrid that relaxed it and its own magnetic order. Each cell's atoms are relaxed on a coarse k-mesh, and r²SCAN's change of stress on a fine one corrects for that, except in a magnetic or correlated insulator, or where a strain nearly closes r²SCAN's gap. The moduli are Hill's means at 0 K. The DFT code relaxes the crystal and each strained cell's atoms, and gives the stresses. Our own scripts combine them and fit the constants."}, "caution": "Some of these results are doubtful; see the notes after them.", "values": {"bulk_modulus_in_GPa": 208, "shear_modulus_in_GPa": 150, "Young's_modulus_in_GPa": 364}, "structure": {"cell": {"a": 2.996, "c": 23.398}, "sites": [["Al", "2c", "1/3", "2/3", 0.25], ["Ti", "4e", 0, 0, 0.1547], ["Ti", "4f", "1/3", "2/3", 0.0541], ["N", "2a", 0, 0, 0], ["N", "4f", "1/3", "2/3", 0.6055]], "relaxed_in": "B3LYP", "starting_structure": "a measured one from the Crystallography Open Database"}, "notes_on_the_results": {"notes": ["The DFT code strained the relaxed crystal in B3LYP. Its stresses are corrected for a coarse k-mesh by runs of r²SCAN. r²SCAN has next to no gap there, so that correction is rough. With unscreened exchange a metal's shear constants may be further off.", "Elastic constants in GPa (atoms relaxed under strains of about 2%, x along a and y in the plane of a and b): C₁₁ = 415, C₁₂ = 114, C₁₃ = 111, C₃₃ = 373, C₄₄ = 157.", "A polycrystal, by Hill's mean: bulk modulus 208 GPa, shear modulus 150 GPa, Young's modulus 364 GPa, Poisson's ratio 0.21.", "With 162 k-points on the coarse mesh in place of 64, the bulk and shear moduli are 208 and 154 GPa, and single strains' stiffnesses move by up to 6%.", "Held at the hybrid's lattice and not its own, and with its atoms relaxed, r²SCAN gives a bulk modulus of 203 GPa and a shear modulus of 159 GPa."], "on_the_method": {"caveats": ["With 162 k-points on the coarse mesh in place of 64, the bulk and shear moduli are 208 and 154 GPa, and single strains' stiffnesses move by up to 6%."]}}, "run_times": {"this_calculation": ["r²SCAN relaxation in a fixed cell for the elastic constants, 5 runs (16 atoms, 1,083 k-points): from 24 s to 5.2 min (both of those: 5 steps) on 16 vCPUs, summing to 11 min.", "B3LYP relaxation in a fixed cell for the elastic constants, 4 runs (16 atoms, 64 k-points): from 1.9 min (7 steps) to 6.1 min (6 steps) on 16 vCPUs, summing to 14 min.", "r²SCAN single point for the elastic constants, 8 runs (16 atoms): from 3 s (64 k-points) to 9 s (162 k-points) on 4 vCPUs (AMD EPYC), summing to 44 s.", "r²SCAN single point for the elastic constants, 4 runs (16 atoms, 1,083 k-points): 4 to 40 s each on 16 vCPUs, summing to 64 s.", "B3LYP single point for the elastic constants, 4 runs (16 atoms, 162 k-points): 70 s to 3.5 min each on 16 vCPUs (AMD EPYC), summing to 8.8 min.", "Together these used 9.2 vCPU-hours."]}}